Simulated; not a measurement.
{"formula": "Nb2TeSe3", "space_group": "P-6m2", "property": "a calculation that gave no result", "of": {"calculation": "magnetocrystalline anisotropy", "settings": {"functional": "r2SCAN", "self-consistent": false}}, "method": {"name": "magnetocrystalline anisotropy, for the crystal as relaxed in r²SCAN+rVV10", "program": "dft"}, "notes": ["The remaining notes are on the crystal's structure and ground state.", "r²SCAN+rVV10 can give a metal moments that are too large, or that the real one lacks, and can choose the wrong order."], "caution": "The crystal's structure or ground state is in some doubt; see the notes after the results.", "structure": {"cell": {"a": 3.519, "c": 26.603}, "sites": [["Nb", "1a", 0, 0, 0], ["Nb", "1b", 0, 0, 0.5], ["Nb", "2h", "1/3", "2/3", 0.2428], ["Te", "2h", "1/3", "2/3", 0.4288], ["Se", "2g", 0, 0, 0.1808], ["Se", "2g", 0, 0, 0.3051], ["Se", "2h", "1/3", "2/3", 0.0622]], "relaxed_in": "r²SCAN+rVV10", "starting_structure": "a calculated one from the Alexandria database"}, "ground_state": {"method": "r²SCAN+rVV10", "program": "dft", "energy_above_hull_meV_per_atom": 30, "magnetic_order": "ferromagnetic", "kind_of_order_is_decided_in_this_method": false}, "notes_on_the_results": {"notes": ["The anisotropy is not settled, since the spins' response to spin–orbit coupling could not be solved.", "The remaining notes are on the crystal's structure and ground state.", "Another structure of this formula, one from OQMD in space group P3m1, lies 9 meV per atom below the crystal.", "The magnetic order is undecided, since the lowest states are too close to rank with confidence."]}, "run_times": {"this_calculation": ["r²SCAN single point with force-theorem magnetic anisotropy, stopped by an error (12 atoms, 242 k-points, spin-polarised): 3.0 min on 16 vCPUs (Intel Xeon)."]}}